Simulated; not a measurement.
{"formula": "Tl4Ta2S11", "space_group": "P-1", "property": "relaxed structure and ground state", "method": {"name": "BLYP", "program": "dft", "in_general": "The crystal is relaxed with density functional theory in a plane-wave PAW code, using BLYP, a GGA functional, with spin. DFT starts from a learned potential's guess (PET-MAD or PET-OMat) where that lies near the starting structure, and from the starting structure too where the guess goes far. A few collinear magnetic orders are tried wherever a moment survives, and the relaxation keeps the starting symmetry unless such an order lowers it. All this is at 0 K, for perfectly ordered crystals, without zero-point energy, spin–orbit coupling, a Hubbard U or long-range dispersion forces.", "caveats": ["Spin–orbit coupling, which is left out, may narrow this gap. In our tests on 202 insulators with thallium, pooled over methods from PBE and r²SCAN to hybrids and G₀W₀, it took 0.15 eV off the gap in the median, and up to 1.0."]}, "structure": {"cell": {"a": 8.624, "b": 9.755, "c": 14.02, "alpha": 72.17, "beta": 89.02, "gamma": 83.74}, "sites": [["Tl", "2i", -0.012, 0.2441, 0.4003], ["Tl", "2i", 0.2832, 0.5798, 0.9139], ["Tl", "2i", 0.2876, 0.0368, 0.9168], ["Tl", "2i", 0.4668, 0.2461, 0.5301], ["Ta", "2i", 0.1658, 0.8919, 0.3055], ["Ta", "2i", 0.3724, 0.6508, 0.1875], ["S", "2i", 0.0131, 0.2937, 0.6256], ["S", "2i", 0.0716, 0.9272, 0.7583], ["S", "2i", 0.12, 0.5975, 0.1371], ["S", "2i", 0.1236, 0.8204, 0.1233], ["S", "2i", 0.143, 0.1217, 0.1688], ["S", "2i", 0.2257, 0.9567, 0.4459], ["S", "2i", 0.2234, 0.6191, 0.3788], ["S", "2i", 0.4186, 0.496, 0.6917], ["S", "2i", 0.4441, 0.3838, 0.2453], ["S", "2i", 0.4429, 0.8598, 0.246], ["S", "2i", 0.4957, 0.2861, 0.9627]], "relaxed_in": "BLYP", "starting_structure": "a measured one from the Crystallography Open Database", "before_relaxation": {"space_group": "P-1", "cell": {"a": 7.837, "b": 8.902, "c": 13.176, "alpha": 72.69, "beta": 88.74, "gamma": 85.67}, "sites": [["Tl", "2i", 0.0016, 0.2809, 0.382], ["Tl", "2i", 0.249, 0.5836, 0.9148], ["Tl", "2i", 0.2805, 0.0342, 0.9317], ["Tl", "2i", 0.4362, 0.2377, 0.5264], ["Ta", "2i", 0.1626, 0.8912, 0.3095], ["Ta", "2i", 0.3792, 0.6347, 0.1955], ["S", "2i", 0.027, 0.3195, 0.6167], ["S", "2i", 0.0966, 0.9327, 0.7501], ["S", "2i", 0.104, 0.5601, 0.1519], ["S", "2i", 0.107, 0.8018, 0.13], ["S", "2i", 0.1286, 0.1423, 0.1677], ["S", "2i", 0.2274, 0.9607, 0.4554], ["S", "2i", 0.2299, 0.5995, 0.3903], ["S", "2i", 0.3858, 0.5087, 0.6865], ["S", "2i", 0.4588, 0.3504, 0.2578], ["S", "2i", 0.4595, 0.8722, 0.243], ["S", "2i", 0.4888, 0.2976, 0.967]]}}, "values": {"volume_Å3_per_atom": 32.82, "density_g_per_cm3": 4.56, "formation_energy_eV_per_atom": -0.637, "band_gap_eV": 1.63, "least_direct_gap_eV": 1.64, "magnetic_order": "none"}, "measured": ["Measured at an unlisted temperature: a = 7.837 Å, b = 8.902 Å, c = 13.176 Å, α = 72.69°, β = 88.74° and γ = 85.67° (Teske and Bensch, Zeitschrift für anorganische und allgemeine Chemie 627, 385, 2001; COD 1535383). The relaxed volume is 27.5% larger. In the measured cell, the relaxed fractional coordinates put the farthest atom 0.37 Å from its measured place. One Ta atom's 7 nearest S in the measured crystal lie at a mean of 2.48 Å, and in the relaxed one the same atoms lie at a mean of 2.54 Å. Either the calculation or the measurement may be at fault, since published coordinates are often much less sure than the cell."], "notes_on_the_results": {"notes": ["Relaxed Tl₄Ta₂S₁₁: space group P-1, 34 atoms in the primitive cell, 32.82 Å³ per atom, 4.56 g/cm³", "Neighbours: Tl1 has 4 S at 3.15 to 3.35 Å [TlS₄, all to one side, with angles of 70 to 157°; 2 more S at 3.95 to 4.06 Å]. Tl2 has 6 S at 3.12 to 3.72 Å [1 more S at 4.21 Å]. Tl3 has 6 S at 3.25 to 3.65 Å [1 more S at 4.02 Å]. Tl4 has 4 S (2 at 3.07 to 3.09 and 2 at 3.52 to 3.55 Å, the nearest two 73° apart) [TlS₄, all to one side, with angles of 59 to 138°; 2 more S at 3.79 to 3.80 Å]. Ta1 and Ta2 have 7 S (6 at 2.32 to 2.56 and 1 at 2.88 to 2.90 Å) [distorted TaS₇ pentagonal bipyramid]. S1, S3 and S9 have 1 S at 2.12 to 2.13 Å, 1 Ta at 2.46 to 2.49 Å (S–S–Ta 65 to 67°) and 1 Tl at 3.19 to 3.45 Å. S2 has 1 S at 2.13 Å, 1 Ta at 2.53 Å (S–S–Ta 63°) and 3 Tl (1 at 3.24, 1 at 3.40 and 1 at 3.72 Å). S4 has 1 S at 2.13 Å, 2 Ta at 2.56 and 2.88 Å and 2 Tl at 3.41 and 3.65 Å. S5 has 1 S at 2.13 Å and 1 Ta at 2.45 Å (S–S–Ta 67°). S6 has 1 Ta at 2.33 Å and 3 Tl (1 at 3.09, 1 at 3.15 and 1 at 3.19 Å). S7 has 1 S at 2.12 Å, 2 Ta at 2.54 and 2.90 Å and 1 Tl at 3.52 Å. S8 has 1 S at 2.13 Å, 1 Ta at 2.49 Å (S–S–Ta 65°) and 2 Tl at 3.55 and 3.60 Å. S10 has 2 Ta at 2.54 and 2.55 Å (89° apart) and 2 Tl at 3.07 and 3.25 Å. S11 has 1 Ta at 2.32 Å and 4 Tl at 3.12 to 3.44 Å. The shortest Ta–Ta distance is 3.58 Å and Tl–Ta 3.82 Å.", "Formation energy: −0.637 eV per atom, from hcp Tl (space group P6_3/mmc), bcc Ta (space group Im-3m) and orthorhombic S₈ (space group Fddd).", "Magnetism: no moments survive from a start with parallel spins.", "Band gap (BLYP): 1.63 eV, indirect, from a point near k = (−0.16, 0.33, 0.06) to a point near k = (−0.25, 0.42, 0.57). At their nearest, the two edges' k-points lie 0.24 Å⁻¹ apart. The least direct gap is 1.64 eV, at a point near k = (−0.16, 0.41, 0.06). Spin–orbit coupling, which is left out, may narrow this gap. In our tests on 202 insulators with thallium, pooled over methods from PBE and r²SCAN to hybrids and G₀W₀, it took 0.15 eV off the gap in the median, and up to 1.0. Here k is in the reciprocal axes of the conventional cell."]}, "run_times": {"this_calculation": ["The learned potential PET-MAD, first guess at the structure, which DFT may not use (34 atoms): 15 s on 4 vCPUs (Intel Xeon).", "BLYP single point (34 atoms, 18 k-points, spin-polarised): 20 s on 16 vCPUs (AMD EPYC).", "BLYP relaxation, 3 runs (34 atoms): from 10 s (12 k-points, 2 steps) to 57 s (18 k-points, 14 steps) on 16 vCPUs, summing to 92 s.", "BLYP single point with band energies, 4 runs (34 atoms, 12 k-points): from 21 s (bands at 30 k-points) to 43 s (bands at 76 k-points) on 16 vCPUs (Intel Xeon), summing to 2.2 min.", "Together these used 67 vCPU-minutes."]}}